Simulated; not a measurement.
{"material": "amorphous Hf₅₈Sr₂₉Al₇Zr₆ oxide", "family": "amorphous high-κ oxides", "design": {"base": "Hf", "second": "Al", "second_percent": 7, "third": "Zr", "third_percent": 6, "fourth": "Sr", "fourth_percent": 29, "nitrogen": 0}, "nominal_atomic_percent": {"Al": 2.62, "Hf": 21.68, "O": 62.62, "Sr": 10.84, "Zr": 2.24}, "method": "One cell of this glass, which learned potentials quenched from the melt and DFT then relaxed. One cell's values scatter about the glass's. Springs kept the hot anions from pairing. So fast a quench leaves more disorder than a real glass has, and the composition may really crystallise or unmix. VASP then calculated the cells in r²SCAN+rVV10 at one k-point, without spin. A learned potential proposes how the ions follow a strain or a field, and directions in which it slides are pinned. That can leave one cell's modulus a fifth too high. The moduli are Voigt's averages, an upper bound. Neighbours are counted within 1.32 times the cation's usual distance to its three nearest anions, and their means are over the cations. The mean bond length averages each kind of bond's median. The formation energy is from the elements' crystals and molecules, with no correction. The electrons' responses are plain r²SCAN's. The spectrum is of independent electrons on a finer mesh, with the empty bands raised by HSE06's shift. Tauc's line is fitted where α is 30,000 to 200,000 per cm, and no gap is given where it ends well below the cells' lowest transitions. The index is at 633 nm, from ε∞ in a finite field, with that spectrum's dispersion.", "check_against_measurements": {"summary": "Against measurements on dense films and bulk glasses of oxides and oxynitrides, this method's mean error, and its root-mean-square error in a change, were: density 1% low and 5% (45 cases); Young's modulus 18% low and 21% (29 cases); index 1% high and 3% (34 cases); dielectric constant κ 3% low and 37% (76 cases); Tauc gap 13% low and 23% (31 cases, and 1 with no value). Over amorphous materials of all sorts, they were 1% high and 2% for 50 bond lengths, and 1% high and 13% for 53 coordination numbers. No formation energy or thermal conductivity was compared.", "properties": {"density": {"bar": "met", "least_change_taken_as_resolved": "12%"}, "Young's modulus": {"bar": "missed, with an error in a change of 21% (23% among films), against a bar of 11% and 64% for predicting no change", "least_change_taken_as_resolved": "26%"}, "refractive index": {"bar": "missed, with an error in a change of 4.1% among films, against a bar of 3.5% and 19% for predicting no change", "least_change_taken_as_resolved": "7%"}, "dielectric constant κ": {"bar": "missed, with an error in a change of 37% (45% among films), against a bar of 15% and 90% for predicting no change", "least_change_taken_as_resolved": "57%"}, "Tauc gap": {"bar": "missed, with an error in a change of 23%, against a bar of 9% and 39% for predicting no change", "least_change_taken_as_resolved": "26%"}, "mean bond length": {"bar": "missed, with an error in a change of 2.7% among films, against a bar of 2% and 22% for predicting no change", "least_change_taken_as_resolved": "4%"}, "mean coordination number": {"bar": "missed, with an error in a change of 13% (15% among films), against a bar of 10% and 69% for predicting no change", "least_change_taken_as_resolved": "17%"}}}, "atoms_in_the_cell": {"Al": 4, "Hf": 21, "O": 62, "Sr": 10, "Zr": 2}, "density_g_per_cm3": 7.017, "youngs_modulus_gpa": 99.99, "mean_coordination": 5.973, "mean_bond_length_angstrom": 2.216, "formation_energy_ev_per_atom": -3.579, "bulk_modulus_gpa": 64.645, "shear_modulus_gpa": 40.247, "failures": [], "structure_from_the_learned_potential": {"cubic_cell_side_angstrom": 11.21, "positions_angstrom": {"Al": [[8.551, 4.295, 5.631], [3.05, 10.406, 6.842], [7.716, 10.545, 4.142], [6.993, 7.277, 9.378]], "Hf": [[0.712, 3.476, 9.095], [2.109, 10.808, 3.735], [5.93, 7.347, 1.35], [8.067, 2.02, 3.045], [10.695, 2.739, 0.969], [8.434, 1.257, 6.894], [10.234, 8.017, 3.718], [2.95, 3.118, 3.602], [9.554, 5.624, 9.87], [2.427, 1.44, 0.935], [0.98, 1.502, 6.598], [4.424, 8.005, 7.88], [11.196, 3.374, 3.948], [10.781, 9.894, 6.047], [3.267, 8.983, 0.389], [4.613, 8.699, 4.268], [6.498, 10.749, 8.688], [2.438, 6.12, 2.595], [10.357, 10.929, 2.209], [3.463, 4.078, 7.271], [6.879, 4.671, 8.095]], "O": [[5.233, 3.531, 8.09], [2.683, 8.682, 7.141], [5.64, 6.259, 8.771], [1.384, 1.97, 4.648], [10.748, 7.848, 5.678], [8.553, 3.101, 1.376], [8.839, 6.604, 3.672], [6.624, 5.345, 1.778], [2.717, 0.919, 7.408], [7.239, 5.367, 6.124], [3.714, 10.421, 5.156], [3.257, 10.975, 0.069], [7.801, 0.975, 4.939], [10.41, 7.439, 10.097], [0.572, 7.107, 2.912], [2.716, 3.709, 9.179], [5.295, 9.117, 0.688], [10.066, 0.835, 0.591], [10.488, 3.869, 10.549], [0.094, 9.959, 3.896], [8.51, 11.149, 8.399], [8.272, 6.462, 8.434], [3.928, 6.983, 1.256], [4.533, 10.196, 7.999], [6.185, 2.05, 2.668], [10.291, 4.323, 5.451], [11.184, 5.311, 8.562], [1.603, 4.667, 4.049], [3.369, 1.172, 3.01], [3.42, 7.013, 4.072], [7.207, 7.271, 11.049], [8.85, 9.476, 4.929], [1.075, 2.035, 10.756], [10.517, 4.321, 2.385], [6.15, 0.606, 10.255], [1.143, 0.086, 1.986], [1.508, 3.489, 6.945], [8.068, 3.819, 4.01], [10.251, 0.688, 6.095], [1.24, 8.882, 0.023], [3.522, 7.982, 9.812], [9.531, 6.034, 0.711], [10.231, 1.733, 3.108], [6.588, 8.703, 8.476], [5.302, 7.96, 6.03], [3.18, 9.451, 2.718], [1.353, 2.842, 2.088], [11.118, 9.678, 7.918], [1.524, 6.108, 0.669], [8.242, 3.236, 7.059], [4.038, 3.444, 5.3], [4.02, 2.435, 0.381], [1.412, 10.739, 5.847], [8.299, 11.147, 2.595], [6.442, 0.852, 7.193], [7.779, 4.347, 9.803], [11.051, 1.903, 8.247], [6.073, 7.669, 3.286], [3.76, 4.555, 2.551], [6.038, 10.238, 3.975], [3.25, 5.992, 7.417], [10.029, 8.93, 1.825]], "Sr": [[7.762, 7.699, 6.258], [5.565, 5.35, 4.159], [5.488, 0.09, 1.463], [1.141, 7.882, 8.829], [5.262, 1.13, 5.096], [6.371, 3.216, 0.327], [0.926, 5.911, 6.1], [3.534, 5.564, 10.483], [4.018, 1.425, 9.363], [10.645, 11.16, 9.676]], "Zr": [[11.204, 7.466, 0.732], [8.609, 5.184, 2.235]]}}, "structure_relaxed_by_dft": {"cubic_cell_side_angstrom": 11.181, "positions_angstrom": {"Al": [[8.526, 4.296, 5.601], [3.046, 10.375, 6.839], [7.693, 10.543, 4.135], [6.977, 7.253, 9.343]], "Hf": [[0.69, 3.469, 9.04], [2.096, 10.81, 3.741], [5.9, 7.313, 1.315], [8.039, 2.02, 3.039], [10.68, 2.737, 0.952], [8.434, 1.255, 6.895], [10.124, 8.017, 3.718], [2.957, 3.128, 3.563], [9.536, 5.629, 9.831], [2.43, 1.418, 0.928], [0.967, 1.496, 6.567], [4.417, 7.932, 7.854], [11.173, 3.37, 3.919], [10.773, 9.856, 6.034], [3.289, 8.919, 0.338], [4.607, 8.719, 4.272], [6.476, 10.719, 8.676], [2.375, 6.184, 2.685], [10.333, 10.912, 2.205], [3.461, 4.098, 7.255], [6.866, 4.657, 8.049]], "O": [[5.224, 3.505, 8.06], [2.682, 8.651, 7.104], [5.653, 6.244, 8.676], [1.407, 1.954, 4.609], [10.669, 7.821, 5.668], [8.545, 3.08, 1.362], [8.768, 6.572, 3.648], [6.56, 5.312, 1.734], [2.689, 0.914, 7.399], [7.218, 5.371, 6.092], [3.715, 10.44, 5.154], [3.276, 10.961, 0.072], [7.788, 0.993, 4.935], [10.395, 7.444, 10.075], [0.537, 7.129, 2.963], [2.691, 3.756, 9.145], [5.313, 9.088, 0.627], [10.045, 0.832, 0.575], [10.469, 3.873, 10.508], [0.089, 9.944, 3.885], [8.497, 11.078, 8.369], [8.264, 6.446, 8.402], [3.87, 7.022, 1.286], [4.523, 10.198, 7.984], [6.16, 2.06, 2.639], [10.264, 4.304, 5.427], [11.14, 5.31, 8.509], [1.599, 4.676, 4.041], [3.377, 1.19, 2.961], [3.429, 7.011, 4.13], [7.221, 7.226, 11.008], [8.817, 9.462, 4.909], [1.092, 2.052, 10.715], [10.475, 4.318, 2.373], [6.148, 0.644, 10.25], [1.141, 0.111, 1.978], [1.505, 3.478, 6.921], [8.025, 3.817, 3.992], [10.227, 0.674, 6.052], [1.252, 8.842, 0.058], [3.538, 7.981, 9.76], [9.508, 6.016, 0.707], [10.208, 1.733, 3.085], [6.573, 8.686, 8.458], [5.336, 7.988, 6.009], [3.186, 9.45, 2.741], [1.352, 2.855, 2.071], [11.167, 9.643, 7.899], [1.47, 6.049, 0.759], [8.222, 3.233, 7.021], [4.026, 3.459, 5.268], [3.967, 2.542, 0.339], [1.42, 10.708, 5.826], [8.275, 11.131, 2.585], [6.444, 0.861, 7.189], [7.79, 4.312, 9.748], [10.985, 1.881, 8.213], [6.041, 7.679, 3.24], [3.694, 4.596, 2.478], [6.017, 10.252, 3.943], [3.282, 6.012, 7.277], [9.966, 8.912, 1.825]], "Sr": [[7.752, 7.701, 6.284], [5.556, 5.377, 4.146], [5.469, 0.037, 1.519], [1.201, 7.799, 8.844], [5.252, 1.163, 5.114], [6.456, 3.041, 0.196], [0.918, 5.924, 6.086], [3.48, 4.995, 11.036], [4.003, 1.418, 9.318], [10.614, 11.065, 9.658]], "Zr": [[11.15, 7.445, 0.757], [8.549, 5.156, 2.2]]}}, "run_times": ["melt and quench on the learned potential PET-MAD-S 1.6, 6 runs (99 atoms): 5,068 to 9,404 s each on 4 vCPUs (AMD EPYC).", "r²SCAN+rVV10 relaxation in VASP, 6 runs (99 atoms): 296 to 876 s each on 16 vCPUs (Intel Xeon).", "r²SCAN response to a field in VASP, 4 runs (99 atoms): 1,063 to 2,208 s each on 16 vCPUs (AMD EPYC, Intel Xeon).", "r²SCAN+rVV10 force constants in VASP, 4 runs (99 atoms): 780 to 1,617 s each on 16 vCPUs (AMD EPYC).", "r²SCAN+rVV10 elastic constants in VASP, 6 runs (99 atoms): 918 to 1,954 s each on 16 vCPUs (AMD EPYC, Intel Xeon).", "HSE06 levels in VASP, 4 runs (99 atoms): 208 to 279 s each on 16 vCPUs (AMD EPYC, Intel Xeon).", "r²SCAN optical spectrum in VASP, 4 runs (99 atoms): 511 to 1,032 s each on 16 vCPUs (AMD EPYC, Intel Xeon)."]}